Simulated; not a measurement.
{"formula": "Y6PtIn2", "space_group": "P-62m", "property": "magnetic moments under pressure", "method": {"name": "r²SCAN, from cells of slightly less and more volume with the shape and atoms relaxed, at 0 K", "program": "dft", "known_error": "In our tests of r²SCAN on three strongly magnetic metals, the net moment's fall with pressure was within 12% of the measured one in two of them, but three times too small in YFe₂, and in 29 crystals whose d ln m/d ln V was 1 or more, another meta-GGA found no magnetic order in half, and typically differed by a factor of two in the rest."}, "notes": ["The values leave out spin–orbit coupling.", "The remaining notes are on the crystal's structure and ground state.", "r²SCAN can give a metal moments that are too large, or that the real one lacks, and can choose the wrong order."], "values": {"log_moment_slope_with_log_volume": -0.12, "hydrostatic_bulk_modulus_GPa": 59.6}, "structure": {"cell": {"a": 8.712, "c": 3.872}, "sites": [["Y", "3f", 0.4003, 0, 0], ["Y", "3g", 0.7556, 0, 0.5], ["Pt", "1a", 0, 0, 0], ["In", "2d", "1/3", "2/3", 0.5]], "relaxed_in": "r²SCAN", "starting_structure": "a calculated one from the Alexandria database"}, "ground_state": {"method": "r²SCAN", "program": "dft", "energy_above_hull_meV_per_atom": 14, "magnetic_order": "ferromagnetic"}, "notes_on_the_results": {"notes": ["With 2% less and more volume (steps of 0.02 in ln V), and the shape and atoms relaxed, in the same magnetic order, the pressure changes by +1.24 and −1.14 GPa, which is a bulk modulus of 59.6 GPa. Each 1% of volume changes a by 0.33% and c by 0.33%.", "The integral of the spin density's size, which is 0.46 μB per atom, changes by +0.20% when squeezed and by −0.28% when stretched, so d ln m/d ln V is −0.12. The net moment changes by +0.014 and −0.015 μB per formula unit."]}, "run_times": {"this_property": ["r²SCAN relaxation in a fixed cell, 5 runs (9 atoms, 468 k-points, spin-polarised): from 22 s to 39 s (both of those: 1 step) on 16 vCPUs, summing to 2.6 min."]}}